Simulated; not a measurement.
{"formula": "C9H3DyO6", "space_group": "P4_322", "property": "effective masses", "method": {"name": "r²SCAN+rVV10 without spin–orbit coupling or phonons, as the bare bands' conductivity masses, averaged over each edge's carriers at 300 K", "program": "Our DFT code and BoltzTraP2 26.3.1"}, "notes": ["A carrier's mass is the harmonic mean over directions.", "The distance to the next band is the least at one k-point, among the states within 0.1 eV of the edge.", "A density-of-states mass gives the effective density of states at 300 K, and can lie under the conductivity mass where a band isn't parabolic.", "Real 4f levels, which are left out, can lie within the gap, and then take the place of a band edge.", "Values are capped at 50 mₑ. A heavier mass is only rough, and the interpolation's noise can make it far too light.", "The remaining notes are on the crystal's structure and ground state.", "Dy is calculated as trivalent, with its 4f electrons held in the core, so their moment and levels are left out. Its PAW file is pslibrary's, regenerated with an added f projector that was set by agreement with VASP.", "The gap in r²SCAN+rVV10 is usually too narrow, but the 4f levels that are left out, above all Pr's and Tb's, can really lie inside a wide gap, and make the real one narrower still."], "caution": "Some of these results are doubtful; see the notes after them.", "values": {"electron_mass_mₑ": 14, "electron_masses_by_direction_mₑ": {"in the ab plane": 19, "along c": 8.9}, "electron_density_of_states_mass_mₑ": 8.2, "effective_density_of_conduction_states_at_300_K_per_cm3": 5.9e+20, "conduction_bottom_at": "Γ", "distance_to_the_next_conduction_band_eV": 0.0, "hole_mass_mₑ": 29, "hole_masses_by_direction_mₑ": {"in the ab plane": "over 50", "along c": 11}, "hole_density_of_states_mass_mₑ": 13, "effective_density_of_valence_states_at_300_K_per_cm3": 1.1e+21, "valence_top_at": "M", "distance_to_the_next_valence_band_eV": 0.0}, "structure": {"cell": {"a": 10.287, "c": 13.755}, "sites": [["Dy", "4c", 0.1214, 0.1214, 0.625], ["H", "4a", 0, 0.1127, 0], ["H", "8d", 0.0715, 0.4733, 0.8536], ["C", "4a", 0, 0.2177, 0], ["C", "4a", 0, 0.4872, 0], ["C", "4a", 0, 0.6323, 0], ["C", "8d", 0.0381, 0.2847, 0.917], ["C", "8d", 0.0402, 0.4201, 0.9174], ["C", "8d", 0.0728, 0.2105, 0.8282], ["O", "8d", 0.0826, 0.2688, 0.7482], ["O", "8d", 0.0864, 0.3117, 0.5494], ["O", "8d", 0.0883, 0.0888, 0.4155]], "relaxed_in": "r²SCAN+rVV10", "starting_structure": "a measured one from the Crystallography Open Database"}, "ground_state": {"method": "r²SCAN+rVV10", "program": "our DFT code", "energy_above_hull_meV_per_atom": 190, "magnetic_order_without_4f_moments": "none"}, "notes_on_the_results": {"notes": ["The valence band comes within 0.02 eV of its top at Γ too.", "Holes, whose edge lies at M: 250 mₑ in the ab plane and 10.6 along c, with a harmonic mean of 29.2. Their band comes within 0.02 eV of that edge at Γ, where the gap counts as direct. Their density-of-states mass, with all bands and valleys, is 12.8 mₑ. At the edge's own wavevector, the next band lies 0.09 eV lower. Among the states within 0.1 eV of the edge, that vertical distance falls to zero."], "on_the_method": {"known_error": "We have no test on bands as narrow as its electrons' and holes', whose masses depend strongly on the functional, and whose real carriers often hop as small polarons."}}, "run_times": {"this_property": ["Our DFT code, r²SCAN+rVV10 single point with band energies, 6 runs (76 atoms, 8 k-points): from 22 s (bands at 1 k-point) to 5.7 min (bands at 320 k-points) on 16 vCPUs (AMD EPYC), summing to 14 min.", "BoltzTraP2, band interpolation and Boltzmann transport (76 atoms, 22 bands, 98 irreducible k-points): 3 s on 4 vCPUs (AMD EPYC).", "Together these used 3.7 vCPU-hours."]}}